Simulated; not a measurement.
{"formula": "HfZr4Ru", "space_group": "C2/m", "property": "orbital make-up of the electronic states", "method": {"name": "r²SCAN, with Löwdin's projections of the states", "program": "our DFT code", "known_error": "In our tests on 61 crystals, our DFT code and VASP agreed within 0.05 eV on a centre and 1 point on a share nine times in ten, but another choice of orbitals often changes a share by 10 to 60% of itself, and typically moves a centre by 0.1 eV, or by 0.3 for an early metal's d and 0.7 for a metal's p."}, "notes": ["Our DFT code projects the states on free atoms' orbitals, made orthogonal by Löwdin's method, and our own script averages over energy, so counts and shares are approximate.", "A shell's centre is the mean energy of the middle 80% of its filled states, over all its element's atoms, and its marks are the means around their 10% and 90% points. Its count includes its share of the bonds, so a formally empty shell has one too.", "Energies are from the Fermi level, and states are counted down to −12 eV, or −17 for Hf 5d and Zr 4d. A shell may have gaps between its marks, so its centre is a mean and needn't be a level. Weight in a distant band can pull a mark far out, and the centre too.", "Densities of states are of both spins, and are converged to about 5%, except beside narrow peaks and in dips. Those at the Fermi level are averaged over about 0.1 eV, so beside a steep edge they take in its tail.", "The rest of the states lies in shells that aren't named, such as most elements' outer s, or in no orbital, as between the atoms. Most metals' empty p shells aren't projected on, so their neighbours' counts and shares take in part of that weight.", "These states are calculated without spin–orbit coupling, which would split Hf 5d."], "structure": {"cell": {"a": 10.378, "b": 4.872, "c": 5.991, "beta": 124.19}, "sites": [["Hf", "2a", 0, 0, 0], ["Zr", "4i", 0.2937, 0, 0.6516], ["Zr", "4i", 0.3515, 0, 0.1905], ["Ru", "2c", 0, 0, 0.5]], "relaxed_in": "r²SCAN", "starting_structure": "a calculated one from the Alexandria database"}, "values": {"filled_shells": {"Hf 5d": {"electrons_per_atom": 2.9, "centre_eV": -1.67, "lower_mark_eV": -3.2, "upper_mark_eV": -0.4}, "Zr 4d": {"electrons_per_atom": 3.1, "centre_eV": -1.77, "lower_mark_eV": -3.4, "upper_mark_eV": -0.4}, "Ru 4d": {"electrons_per_atom": 7.4, "centre_eV": -2.56, "lower_mark_eV": -3.5, "upper_mark_eV": -1.4}}, "states_at_the_fermi_level_per_eV_per_atom": 0.67, "mean_states_per_eV_per_atom_in_ranges_from_the_fermi_level": {"−1.5 to 0 eV": 0.95, "−0.3 to 0 eV": 0.74, "0 to 0.3 eV": 0.82, "0 to 1.5 eV": 1.09}, "shares_at_the_fermi_level_percent": {"Zr 4d": 63, "Hf 5d": 16, "Ru 4d": 5, "the rest": 16}, "states_at_the_fermi_level_per_eV_per_atom_of_its_element": {"Hf 5d": 0.66, "Zr 4d": 0.64, "Ru 4d": 0.2}}, "ground_state": {"method": "r²SCAN", "program": "our DFT code", "energy_above_hull_meV_per_atom": 77, "magnetic_order": "none"}, "notes_on_the_results": {"notes": ["Within 1.5 eV of the Fermi level the density of states, per eV and atom and averaged over about 0.1 eV, is highest (1.42) at +1.40 eV. Within 1.5 eV of the Fermi level it is lowest (0.66) at −0.05 eV."]}, "run_times": {"this_property": ["Our DFT code, r²SCAN single point with density of states (6 atoms, 9×9×9 k-mesh, 17×17×17 k-mesh for the density of states): 49 s on 16 vCPUs (AMD EPYC)."]}}